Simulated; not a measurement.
{"formula": "NpCl2F", "space_group": "Cm", "property": "band gap", "method": {"name": "HSE06, without phonons or spin–orbit coupling", "program": "dft", "known_error": "We have no test on such magnets, and in our tests on four magnetic dioxides of actinides HSE06 missed the measured gap by 0.3 eV on average."}, "notes": ["The least direct gap is taken within one spin.", "Spin–orbit coupling, which is left out, splits a partly filled f shell, and may change this gap markedly.", "Coordinates of k are in the reciprocal axes of the conventional cell.", "The remaining notes are on the crystal's structure and ground state.", "A partly filled 5f shell has several states in r²SCAN, and a calculation can end in one that is up to 0.1 eV per atom above the lowest, with another gap and another ranking of the magnetic orders. An order of the 5f electrons can distort a crystal far more here than it really does: in our tests it strained a cubic one by 3.5%.", "The ground state's moments on neptunium are the spins alone, without the orbital moments that spin–orbit coupling brings. The real moments on neptunium, and their order, may be quite different, or they may vanish.", "r²SCAN puts the filled 5f levels of neptunium too high and the empty ones too low, so the real gap may be much wider than r²SCAN's, as it was by 1.5 to 2 eV in our tests of three dioxides.", "r²SCAN+rVV10 can choose the wrong magnetic order, or give one to a crystal that really has none."], "caution": "The crystal's structure or ground state is in some doubt; see the notes after the results.", "structure": {"cell": {"a": 12.883, "b": 4.112, "c": 14.155, "beta": 98.75}, "sites": [["Np", "2a", 0, 0, 0], ["Np", "2a", 0.0327, 0, 0.5038], ["Np", "2a", 0.4967, 0, 0.2505], ["Np", "2a", 0.5341, 0, 0.755], ["Cl", "2a", 0.1377, 0, 0.1842], ["Cl", "2a", 0.1703, 0, 0.6924], ["Cl", "2a", 0.3752, 0, 0.8871], ["Cl", "2a", 0.3825, 0, 0.4129], ["Cl", "2a", 0.6508, 0, 0.9491], ["Cl", "2a", 0.657, 0, 0.4252], ["Cl", "2a", 0.8616, 0, 0.1497], ["Cl", "2a", 0.8942, 0, 0.6487], ["F", "2a", 0.0066, 0, 0.3348], ["F", "2a", 0.0246, 0, 0.8372], ["F", "2a", 0.4966, 0, 0.0827], ["F", "2a", 0.5367, 0, 0.5881]], "relaxed_in": "r²SCAN+rVV10", "starting_structure": "a calculated one from the Alexandria database"}, "values": {"band_gap_eV": 3.55, "gap_type": "indirect", "valence_top_at": "Γ", "conduction_bottom_at": "zone-boundary point k = (1, 0, 0)", "least_direct_gap_eV": 3.58, "least_direct_gap_at": "zone-boundary point k = (1, 0, 0)", "band_gap_with_spin_orbit_eV": null}, "ground_state": {"method": "r²SCAN+rVV10", "program": "dft", "energy_above_hull_meV_per_atom": 44, "band_gap_eV": 1.85, "band_gap_with_spin_orbit_eV": 1.66, "magnetic_order": "ferromagnetic", "kind_of_order_is_decided_in_this_method": false}, "notes_on_the_results": {"notes": ["Both edges belong to the majority spin.", "HSE06 with spin–orbit coupling isn't set up here for magnets. The change that the coupling makes in r²SCAN+rVV10 would leave a gap of 3.36 eV, but what it does to this partly filled shell there needn't hold in HSE06.", "The remaining notes are on the crystal's structure and ground state.", "The crystal's relaxation began in space group R3m with 4 atoms in the primitive cell, and didn't keep that symmetry.", "The magnetic order is undecided, since an order that lay near or below parallel spins in rougher runs has no final run on this structure."]}, "run_times": {"this_property": ["HSE06 single point with band energies, 2 runs (16 atoms, 25 k-points, bands at 8 k-points, spin-polarised): 10 to 14 min each on 16 vCPUs (Intel Xeon).", "PBEsol+U single point, 2 runs (16 atoms, 12 k-points, spin-polarised): 41 to 65 s each on 4 vCPUs (Intel Xeon).", "PBEsol+U search for the lowest filling of the orbitals (16 atoms, 12 k-points, spin-polarised, light settings): 60 s on 4 vCPUs (Intel Xeon).", "Together these used 6.6 vCPU-hours."]}}